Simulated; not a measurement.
{"material": "amorphous SiO₂/largely crystalline HfO₂ with an oxide layer of 50% Ac and 50% Ce, at 3.6×10¹⁴ cations/cm²", "family": "thinner and thicker dipole layers between amorphous silica and largely crystalline hafnia", "design": {"dopant": "Ce", "codopant": "Ac", "share": 50, "cations": 4}, "added_cations_1e14_per_cm2": {"Ac": 1.81, "Ce": 1.81}, "method": "Learned potentials made this structure. NEP89 quenched the two films, and PET-MAD relaxed them, and then, with every mass set to 25 u, melted the middle of the stack at 5000 K, held it at 3200 K for 4.5 ps, cooled it to 1400 K in 9 ps and then to 100 K, and relaxed it. r²SCAN at 500 eV (PAW, Γ point, dipole correction) then relaxed it for up to 12 steps, towards 0.12 eV/Å. Atoms tagged 0 stayed where the potentials put them, and those tagged 2 moved as one body. The undoped stacks' and crystalline oxides' values were calculated beforehand in the DFT code, with the same PAW files. A threshold shift is the vacuum step of a blank, which is the same stack with a layer of HfO₂, less this stack's. The blank's layer has as many cations as this one. What HSE06 adds to the blank is taken from a blank with eight. No cell was tested for whether bonds still join the silica to the hafnia.", "check_against_measurements": "At this dose the method failed its check. With La, Al and Y, mean shifts from the blank were 0.165 V off, where predicting no shift gives 0.166, though the three came out in the measured order. From the stack with no layer, which wasn't the check's zero, they were 0.05 V off. The measured values were interpolated or scaled from other doses, and the other elements and quantities are unchecked at this one. No measured shift was compared for Ac. No measured shift was compared for Ce.", "limits": "There is no silicon channel, gate metal or fixed charge, and the layer was put at the interface by hand. The potentials have no explicit long-range electrostatics. PET-MAD's energies favour large dipoles more than r²SCAN's do, so it probably exaggerates differences between layers. The slab's free faces can set its gap. The melt's height is fixed by an assumed volume for each oxide, which the added thickness mostly repeats.", "note": "This is one small glass. Its step scatters from glass to glass by 0.6 to 1.2 V, depending on the layer, so only the mean of many is a prediction. A state's shares are as the DFT code divides it among the atoms, and another division would give other shares.", "zero_of_the_shifts": "The blank only adds HfO₂ to HfO₂, which should shift nothing, yet its vacuum step lies 0.21 ± 0.05 V from that of the stack with no layer, for an unknown cause. So the zero of these shifts is unsure by about that much, and those from the blank were mostly more negative than the measured ones.", "threshold_shift_of_all_cells_V": {"mean": -0.385, "standard_error": 0.079, "cells": 124, "mean_from_the_stack_with_no_layer": -0.179}, "r2SCAN": {"vacuum_step_hafnia_less_silica_eV": -1.606, "slab_gap_eV": 2.254, "highest_filled_state_shares": {"O": 0.92, "Si": 0.01, "Hf": 0.02, "Ac": 0.01, "Ce": 0.05}, "lowest_empty_state_shares": {"O": 0.04, "Si": 0.0, "Hf": 0.0, "Ac": 0.0, "Ce": 0.96}, "threshold_shift_V": 0.178, "largest_force_left_eV_per_angstrom": 0.068, "dopants": {"Ac": {"effective_coordination_number": 5.31, "oxygen_bond_angstrom": 2.502, "share_of_its_oxygens_on_Si": 0.4, "share_of_its_oxygens_on_Hf": 0.6}, "Ce": {"effective_coordination_number": 5.55, "oxygen_bond_angstrom": 2.264, "share_of_its_oxygens_on_Si": 0.27, "share_of_its_oxygens_on_Hf": 0.64}}, "Si_O_Si_bridges": 45, "oxygens_on_one_Si": 6, "O_O_bonds": 0}, "structure_from_the_learned_potentials": {"cell_angstrom": [10.5, 10.5, 28.0], "elements": "O O O O O Si Si O O O O O O O Si O O Si O O O Si Si Si Si O O Si O O O Si O Si O O O O O O O Si O O O Si O Si O O Si Si O O Si O Si O O Si Si O O O Si O Si O O Si O Si O O O O Hf Hf O Hf Hf O O O O O O O O Hf O O Hf Hf O Hf O Hf Hf O O O Hf O Hf Hf O Hf O Hf O O O O Hf O Hf Hf O Hf O Hf O Hf O O O O O O O O O O O O O O O Hf Hf Hf O O O Ac Ce O O O Ac Ce O O O", "tags": "00010000110000011110000101110100111110010010011010111110110100111001111021121221221111122221212221111121122211212212122211121112221211222121211211111111111", "positions_angstrom": [[8.595, 2.858, 5.178], [7.49, 2.323, 7.489], [4.572, 2.184, 7.773], [1.566, 0.784, 14.551], [8.938, 7.068, 8.43], [7.246, 3.088, 6.08], [4.482, 1.883, 6.184], [7.182, 4.684, 6.362], [7.387, 3.872, 11.84], [5.073, 8.854, 9.349], [0.291, 10.341, 7.843], [3.583, 8.041, 5.727], [9.866, 8.601, 6.137], [5.073, 6.066, 6.291], [10.054, 2.414, 5.781], [10.064, 4.727, 11.505], [1.43, 3.242, 15.391], [4.977, 1.935, 9.364], [3.618, 1.874, 10.323], [5.875, 2.416, 5.5], [7.478, 7.368, 6.328], [3.532, 6.531, 6.331], [8.811, 2.454, 8.411], [3.579, 5.772, 11.018], [6.568, 6.095, 6.865], [8.724, 3.685, 9.475], [2.669, 9.524, 10.466], [3.525, 1.974, 11.965], [2.935, 6.519, 7.851], [3.414, 4.718, 9.792], [10.207, 0.818, 5.443], [3.209, 9.513, 6.314], [5.003, 5.302, 11.7], [10.206, 8.866, 11.689], [0.924, 9.791, 12.282], [3.431, 0.459, 12.495], [9.002, 1.142, 9.332], [2.65, 5.409, 5.517], [6.499, 6.269, 8.486], [5.747, 3.272, 9.935], [4.184, 0.282, 5.939], [2.167, 3.931, 6.058], [1.026, 5.795, 9.585], [8.343, 9.506, 7.956], [10.048, 2.59, 7.391], [7.635, 7.002, 9.433], [4.904, 2.777, 12.389], [9.527, 10.202, 8.853], [7.998, 6.006, 10.63], [0.786, 3.398, 5.354], [1.3, 2.289, 14.043], [2.55, 9.642, 12.095], [9.929, 9.368, 10.173], [3.5, 7.214, 10.288], [0.726, 5.843, 11.2], [2.064, 4.099, 7.692], [3.504, 8.649, 9.4], [2.2, 5.609, 11.905], [1.741, 9.798, 5.719], [8.571, 4.51, 10.865], [8.673, 8.107, 7.161], [3.147, 9.31, 7.916], [0.175, 7.292, 11.673], [5.938, 9.597, 11.901], [6.122, 9.588, 10.317], [3.262, 2.797, 5.653], [2.335, 5.307, 8.763], [7.328, 8.458, 10.08], [5.968, 0.651, 9.712], [5.781, 3.815, 11.471], [9.029, 8.976, 12.784], [0.245, 10.005, 6.253], [3.996, 2.766, 22.755], [5.25, 2.74, 19.176], [2.833, 3.072, 18.466], [1.555, 2.765, 22.815], [9.142, 1.126, 18.608], [2.704, 4.514, 22.39], [9.204, 8.014, 20.801], [1.115, 6.528, 17.278], [0.116, 6.264, 21.291], [9.245, 9.77, 22.751], [5.173, 6.299, 19.209], [2.074, 8.301, 17.799], [3.09, 8.523, 13.108], [4.72, 9.763, 18.854], [10.173, 2.487, 13.822], [9.244, 2.769, 22.754], [6.803, 2.767, 22.808], [2.703, 1.014, 22.389], [6.484, 1.017, 20.99], [7.893, 6.167, 18.843], [7.95, 4.516, 22.382], [4.24, 4.524, 18.683], [1.554, 9.763, 22.814], [0.117, 2.766, 21.285], [9.207, 1.023, 20.797], [1.248, 2.551, 17.335], [3.898, 1.215, 18.576], [5.561, 4.532, 17.142], [7.772, 2.559, 15.403], [7.258, 6.962, 15.296], [2.703, 8.013, 22.391], [0.039, 2.709, 19.13], [9.517, 3.736, 15.455], [5.366, 6.267, 21.281], [6.48, 4.517, 20.991], [7.951, 8.015, 22.383], [5.136, 1.334, 17.007], [6.752, 2.74, 17.15], [3.956, 1.017, 20.803], [9.96, 1.725, 16.804], [6.804, 6.267, 22.807], [3.997, 9.769, 22.761], [9.001, 7.962, 18.709], [3.955, 8.02, 20.804], [3.87, 7.811, 18.57], [7.953, 1.017, 22.381], [1.232, 1.016, 20.999], [0.119, 9.764, 21.284], [10.499, 6.314, 19.178], [9.182, 4.602, 18.648], [8.119, 4.584, 16.842], [5.366, 2.766, 21.282], [5.081, 7.668, 16.986], [7.307, 8.466, 17.816], [2.23, 0.779, 17.505], [1.23, 4.517, 21.004], [1.556, 6.264, 22.822], [3.999, 6.267, 22.758], [9.939, 9.78, 19.057], [6.804, 9.767, 22.809], [2.875, 5.893, 18.102], [1.288, 7.208, 15.431], [9.201, 4.522, 20.798], [3.952, 4.52, 20.801], [9.245, 6.266, 22.762], [0.191, 4.509, 17.171], [1.232, 8.011, 21.002], [5.965, 9.822, 16.909], [5.365, 9.767, 21.285], [6.735, 6.389, 17.112], [6.761, 9.866, 15.105], [6.482, 8.018, 20.992], [10.162, 9.38, 15.387], [8.773, 0.479, 14.346], [2.018, 9.488, 15.658], [7.47, 0.669, 17.606], [7.988, 2.896, 18.757], [9.608, 5.352, 14.419], [5.387, 8.383, 13.808], [9.512, 7.412, 14.742], [2.245, 2.679, 12.742], [4.099, 9.588, 15.713], [9.67, 7.211, 16.987]]}, "structure_after_r2SCAN": {"cell_angstrom": [10.5, 10.5, 28.0], "elements": "O O O O O Si Si O O O O O O O Si O O Si O O O Si Si Si Si O O Si O O O Si O Si O O O O O O O Si O O O Si O Si O O Si Si O O Si O Si O O Si Si O O O Si O Si O O Si O Si O O O O Hf Hf O Hf Hf O O O O O O O O Hf O O Hf Hf O Hf O Hf Hf O O O Hf O Hf Hf O Hf O Hf O O O O Hf O Hf Hf O Hf O Hf O Hf O O O O O O O O O O O O O O O Hf Hf Hf O O O Ac Ce O O O Ac Ce O O O", "tags": "00010000110000011110000101110100111110010010011010111110110100111001111021121221221111122221212221111121122211212212122211121112221211222121211211111111111", "positions_angstrom": [[8.595, 2.858, 5.178], [7.49, 2.323, 7.489], [4.572, 2.184, 7.773], [1.667, 0.995, 14.38], [8.938, 7.068, 8.43], [7.246, 3.088, 6.08], [4.482, 1.883, 6.184], [7.182, 4.684, 6.362], [7.475, 3.89, 11.798], [5.168, 8.895, 9.159], [0.291, 10.341, 7.843], [3.583, 8.041, 5.727], [9.866, 8.601, 6.137], [5.073, 6.066, 6.291], [10.054, 2.414, 5.781], [10.145, 4.756, 11.441], [1.69, 3.473, 15.088], [5.093, 1.946, 9.306], [3.749, 1.854, 10.245], [5.875, 2.416, 5.5], [7.478, 7.368, 6.328], [3.532, 6.531, 6.331], [8.811, 2.454, 8.411], [3.662, 5.783, 10.978], [6.568, 6.095, 6.865], [8.765, 3.709, 9.443], [2.823, 9.524, 10.455], [3.669, 2.002, 11.86], [2.935, 6.519, 7.851], [3.422, 4.714, 9.781], [10.207, 0.818, 5.443], [3.209, 9.513, 6.314], [5.087, 5.3, 11.637], [10.316, 8.915, 11.634], [1.037, 9.843, 12.199], [3.511, 0.532, 12.465], [9.01, 1.144, 9.34], [2.65, 5.409, 5.517], [6.499, 6.269, 8.486], [5.845, 3.301, 9.864], [4.184, 0.282, 5.939], [2.167, 3.931, 6.058], [1.063, 5.863, 9.583], [8.343, 9.506, 7.956], [10.048, 2.59, 7.391], [7.642, 7.0, 9.427], [5.05, 2.768, 12.317], [9.527, 10.202, 8.853], [8.037, 6.025, 10.629], [0.786, 3.398, 5.354], [1.477, 2.478, 13.796], [2.675, 9.7, 12.063], [9.988, 9.351, 10.127], [3.67, 7.223, 10.246], [0.8, 5.885, 11.202], [2.064, 4.099, 7.692], [3.611, 8.652, 9.358], [2.287, 5.684, 11.885], [1.741, 9.798, 5.719], [8.649, 4.539, 10.831], [8.673, 8.107, 7.161], [3.147, 9.31, 7.916], [0.258, 7.336, 11.688], [5.847, 9.628, 11.749], [6.164, 9.614, 10.201], [3.262, 2.797, 5.653], [2.335, 5.307, 8.763], [7.36, 8.456, 10.071], [6.103, 0.677, 9.6], [5.883, 3.832, 11.404], [9.135, 9.064, 12.713], [0.245, 10.005, 6.253], [4.377, 2.964, 22.436], [5.609, 2.937, 18.862], [3.195, 3.273, 18.098], [1.935, 2.963, 22.496], [9.487, 1.324, 18.296], [3.085, 4.712, 22.071], [9.585, 8.212, 20.482], [1.46, 6.678, 16.999], [0.496, 6.462, 20.972], [9.626, 9.967, 22.432], [5.548, 6.499, 18.878], [2.402, 8.469, 17.51], [3.175, 8.637, 13.149], [5.066, 9.955, 18.56], [10.373, 2.71, 13.555], [9.625, 2.966, 22.434], [7.184, 2.964, 22.489], [3.084, 1.212, 22.07], [6.865, 1.215, 20.671], [8.254, 6.369, 18.614], [8.331, 4.714, 22.063], [4.581, 4.718, 18.372], [1.935, 9.96, 22.495], [0.498, 2.964, 20.966], [9.587, 1.22, 20.478], [1.585, 2.724, 17.015], [4.234, 1.409, 18.259], [5.891, 4.727, 16.844], [8.053, 2.781, 15.159], [7.561, 7.077, 15.062], [3.084, 8.211, 22.072], [0.418, 2.894, 18.815], [9.803, 3.952, 15.184], [5.746, 6.464, 20.962], [6.86, 4.715, 20.672], [8.331, 8.213, 22.064], [5.474, 1.532, 16.715], [7.071, 2.944, 16.89], [4.337, 1.215, 20.484], [10.279, 1.917, 16.5], [7.184, 6.465, 22.488], [4.378, 9.967, 22.442], [9.347, 8.165, 18.407], [4.336, 8.218, 20.485], [4.213, 8.006, 18.24], [8.334, 1.215, 22.062], [1.613, 1.213, 20.68], [0.5, 9.962, 20.965], [10.874, 6.505, 18.887], [9.533, 4.807, 18.359], [8.442, 4.802, 16.6], [5.747, 2.964, 20.963], [5.418, 7.846, 16.657], [7.648, 8.653, 17.542], [2.552, 0.96, 17.241], [1.611, 4.715, 20.685], [1.937, 6.462, 22.502], [4.38, 6.464, 22.438], [10.292, 9.98, 18.74], [7.185, 9.965, 22.49], [3.242, 6.087, 17.791], [1.576, 7.334, 15.168], [9.582, 4.72, 20.479], [4.333, 4.718, 20.482], [9.626, 6.463, 22.443], [0.529, 4.701, 16.883], [1.613, 8.208, 20.683], [6.301, 10.022, 16.645], [5.746, 9.965, 20.966], [7.067, 6.556, 16.898], [7.06, 9.956, 14.858], [6.862, 8.215, 20.673], [10.5, 9.493, 15.226], [9.104, 0.66, 14.254], [2.284, 9.629, 15.392], [7.832, 0.859, 17.279], [8.35, 3.084, 18.471], [9.869, 5.514, 14.103], [5.609, 8.4, 13.73], [9.764, 7.562, 14.515], [2.393, 2.811, 12.486], [4.377, 9.791, 15.548], [9.988, 7.333, 16.73]]}, "run_times": ["melt and quench of 2 cells with the learned potential PET-MAD, 64 runs (155 atoms): 1,849 to 4,348 s each on 4 vCPUs (AMD EPYC, Intel Xeon).", "r²SCAN relaxation, 128 runs (155 atoms): 403 to 8,822 s each on 16 vCPUs (AMD EPYC, Intel Xeon).", "HSE06 single point, 4 runs (155 atoms): 722 to 1,228 s each on 16 vCPUs (AMD EPYC, Intel Xeon)."]}